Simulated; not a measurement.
{"material": "amorphous Sn₇₁Mg₂₉ oxide", "family": "amorphous oxide semiconductors", "design": {"base": "Sn", "second": "Mg", "second_percent": 29, "third": null, "third_percent": 0, "fourth": null, "fourth_percent": 0}, "nominal_atomic_percent": {"Mg": 10.7, "O": 63.1, "Sn": 26.2}, "method": "One cell of this glass, which learned potentials quenched from the melt and DFT then relaxed. One cell's values scatter about the glass's. Springs kept the hot anions from pairing. So fast a quench leaves more disorder than a real glass has, and the composition may really crystallise or unmix. VASP then calculated the cells in r²SCAN+rVV10 at one k-point, without spin. A cell counts as relaxed if no force is over 0.15 eV/Å. A learned potential proposes how the ions follow a strain or a field, and directions in which it slides are pinned. That can leave one cell's modulus a fifth too high. The moduli are Voigt's averages, an upper bound. Neighbours are counted within 1.32 times the cation's usual distance to its three nearest anions, and their means are over the cations. The mean bond length averages each kind of bond's median. The formation energy is from the elements' crystals and molecules, whose runs had their own cutoff and k-meshes, with no correction. The electrons' responses are plain r²SCAN's. ε∞ is from our DFT code, by perturbation theory on a 3×3×3 mesh, with the cells as VASP had relaxed them. The ions' part of κ is VASP's, with Born charges from a finite field at one k-point. The spectrum is VASP's, of independent electrons on a 3×3×3 mesh, with the empty bands raised by HSE06's shift. Tauc's line is fitted where α is 30,000 to 200,000 per cm, and no gap is given where it ends well below the cells' lowest transitions. The index is at 633 nm, from our DFT code's ε∞, with that spectrum's dispersion.", "check_against_measurements": {"summary": "Against measurements on dense films and bulk glasses of oxides and oxynitrides, this method's mean error, and its root-mean-square error in a change, were: density 1% low and 5% (45 cases); Young's modulus 18% low and 21% (29 cases); index 1% high and 3% (34 cases); dielectric constant κ 3% low and 37% (76 cases); Tauc gap 13% low and 23% (31 cases, and 1 with no value). Over amorphous materials of all sorts, they were 1% high and 2% for 50 bond lengths, and 1% high and 13% for 53 coordination numbers. No formation energy or thermal conductivity was compared. Those cases had ε∞ from VASP's finite field at one k-point, so the index and κ with our DFT code's ε∞ haven't been compared with measurements.", "properties": {"density": {"bar": "met", "least_change_taken_as_resolved": "12%"}, "Young's modulus": {"bar": "missed, with an error in a change of 21% (23% among films), against a bar of 11% and 64% for predicting no change", "least_change_taken_as_resolved": "26%"}, "refractive index": {"bar": "missed, with an error in a change of 4.1% among films, against a bar of 3.5% and 19% for predicting no change", "least_change_taken_as_resolved": "7%"}, "dielectric constant κ": {"bar": "missed, with an error in a change of 37% (45% among films), against a bar of 15% and 90% for predicting no change", "least_change_taken_as_resolved": "57%"}, "mean bond length": {"bar": "missed, with an error in a change of 2.7% among films, against a bar of 2% and 22% for predicting no change", "least_change_taken_as_resolved": "4%"}, "mean coordination number": {"bar": "missed, with an error in a change of 13% (15% among films), against a bar of 10% and 69% for predicting no change", "least_change_taken_as_resolved": "17%"}}}, "atoms_in_the_cell": {"Mg": 11, "O": 63, "Sn": 26}, "density_g_per_cm3": 5.853, "youngs_modulus_gpa": 131.104, "mean_coordination": 5.649, "mean_bond_length_angstrom": 2.066, "formation_energy_ev_per_atom": -2.007, "static_dielectric_constant": 13.626, "refractive_index": 2.052, "bulk_modulus_gpa": 106.555, "shear_modulus_gpa": 50.622, "electronic_dielectric_constant": 4.02, "hse06_gap_between_levels_at_gamma_ev": 2.552, "failures": [], "structure_from_the_learned_potential": {"cubic_cell_side_angstrom": 10.764, "positions_angstrom": {"Mg": [[2.786, 9.087, 5.102], [3.898, 3.852, 1.904], [0.893, 5.309, 7.716], [0.24, 1.635, 4.922], [4.565, 1.138, 10.5], [9.009, 6.432, 7.011], [8.273, 7.744, 3.706], [4.498, 8.933, 0.626], [3.381, 6.485, 6.702], [6.18, 10.094, 2.78], [10.616, 10.448, 10.117]], "O": [[0.422, 6.837, 0.555], [4.263, 8.106, 9.613], [6.723, 8.262, 10.678], [6.169, 1.235, 3.618], [3.101, 4.541, 0.161], [3.591, 1.637, 6.63], [8.041, 10.129, 2.024], [3.124, 2.589, 9.04], [6.732, 6.8, 4.453], [1.746, 6.155, 5.438], [2.341, 4.208, 6.766], [9.211, 1.723, 2.874], [6.565, 1.444, 10.109], [8.034, 6.355, 8.789], [0.757, 1.716, 6.852], [8.495, 4.36, 0.884], [0.321, 3.589, 1.114], [10.649, 5.572, 3.231], [8.837, 9.517, 9.733], [4.157, 7.479, 4.937], [2.949, 8.517, 7.109], [2.323, 6.358, 8.594], [5.428, 5.3, 2.582], [3.227, 2.072, 1.076], [0.955, 0.543, 3.47], [1.022, 1.304, 9.89], [8.301, 6.753, 1.977], [0.422, 3.839, 9.004], [2.043, 7.976, 3.245], [2.875, 5.094, 3.045], [4.551, 4.318, 5.451], [7.126, 9.345, 4.323], [7.831, 3.856, 3.986], [10.697, 7.084, 7.729], [5.78, 5.526, 10.432], [3.421, 2.396, 3.837], [6.458, 10.153, 8.561], [1.458, 9.027, 10.064], [8.214, 3.25, 8.568], [3.773, 10.473, 3.938], [0.143, 9.952, 1.235], [5.4, 8.02, 2.25], [7.215, 5.104, 6.517], [3.273, 7.175, 0.99], [0.675, 3.427, 4.415], [6.57, 1.567, 6.153], [0.594, 10.114, 8.015], [9.312, 2.609, 5.621], [8.469, 8.58, 6.93], [5.759, 3.065, 8.262], [4.645, 5.385, 8.089], [9.402, 0.158, 4.868], [0.694, 8.999, 5.598], [2.925, 9.906, 1.395], [5.883, 7.798, 7.415], [9.368, 6.543, 5.09], [5.533, 10.567, 0.948], [10.074, 4.661, 6.777], [9.014, 0.863, 7.669], [10.021, 8.469, 3.312], [3.649, 0.041, 9.01], [4.896, 9.986, 6.137], [9.145, 1.044, 10.757]], "Sn": [[2.451, 4.189, 4.74], [9.881, 9.951, 6.622], [7.892, 1.707, 4.542], [9.729, 4.5, 4.781], [4.748, 1.071, 5.098], [1.706, 3.15, 10.436], [1.367, 8.179, 8.349], [6.534, 6.617, 1.19], [6.737, 4.857, 8.468], [3.84, 6.853, 2.97], [1.492, 8.436, 1.2], [2.703, 0.756, 2.555], [9.976, 2.819, 7.68], [0.428, 7.305, 4.445], [4.023, 3.483, 7.457], [9.939, 5.656, 1.391], [3.804, 6.153, 9.943], [9.895, 10.404, 2.84], [9.335, 2.608, 1.061], [5.984, 8.336, 5.493], [2.066, 0.977, 8.187], [7.547, 8.321, 8.773], [4.602, 9.334, 8.08], [7.109, 1.478, 8.18], [7.45, 10.497, 0.135], [6.306, 4.936, 4.709]]}}, "structure_relaxed_by_dft": {"cubic_cell_side_angstrom": 10.736, "positions_angstrom": {"Mg": [[2.762, 9.066, 5.079], [3.888, 3.855, 1.902], [0.893, 5.295, 7.694], [0.246, 1.625, 4.91], [4.551, 1.154, 10.482], [8.973, 6.398, 6.985], [8.253, 7.729, 3.687], [4.478, 8.906, 0.625], [3.385, 6.49, 6.678], [6.148, 10.061, 2.772], [10.591, 10.416, 10.077]], "O": [[0.426, 6.827, 0.538], [4.247, 8.087, 9.584], [6.699, 8.229, 10.644], [6.151, 1.235, 3.602], [3.073, 4.542, 0.17], [3.574, 1.622, 6.617], [8.011, 10.08, 2.015], [3.112, 2.589, 9.023], [6.721, 6.784, 4.442], [1.746, 6.143, 5.436], [2.322, 4.185, 6.749], [9.172, 1.723, 2.848], [6.557, 1.444, 10.103], [8.019, 6.326, 8.771], [0.757, 1.705, 6.833], [8.445, 4.36, 0.848], [0.288, 3.577, 1.107], [10.628, 5.557, 3.208], [8.829, 9.465, 9.706], [4.16, 7.46, 4.935], [2.935, 8.523, 7.081], [2.322, 6.347, 8.552], [5.419, 5.277, 2.576], [3.211, 2.077, 1.08], [0.957, 0.536, 3.469], [1.02, 1.297, 9.867], [8.297, 6.734, 1.965], [0.418, 3.832, 8.987], [2.044, 7.962, 3.247], [2.867, 5.089, 3.04], [4.545, 4.289, 5.443], [7.12, 9.341, 4.317], [7.81, 3.843, 3.96], [10.647, 7.064, 7.717], [5.765, 5.496, 10.406], [3.417, 2.389, 3.835], [6.449, 10.13, 8.544], [1.457, 9.007, 10.039], [8.196, 3.242, 8.558], [3.773, 10.441, 3.933], [0.15, 9.947, 1.226], [5.396, 8.005, 2.25], [7.196, 5.081, 6.508], [3.273, 7.158, 0.988], [0.675, 3.412, 4.387], [6.559, 1.575, 6.139], [0.584, 10.09, 7.997], [9.291, 2.602, 5.6], [8.424, 8.547, 6.897], [5.737, 3.042, 8.249], [4.634, 5.37, 8.064], [9.374, 0.159, 4.854], [0.684, 8.985, 5.591], [2.922, 9.883, 1.395], [5.866, 7.766, 7.412], [9.337, 6.527, 5.069], [5.507, 10.536, 0.945], [10.058, 4.649, 6.749], [8.983, 0.851, 7.648], [10.001, 8.45, 3.293], [3.649, 0.048, 8.997], [4.908, 9.971, 6.129], [9.122, 1.024, 10.71]], "Sn": [[2.445, 4.174, 4.727], [9.84, 9.924, 6.605], [7.872, 1.699, 4.525], [9.706, 4.487, 4.754], [4.743, 1.071, 5.091], [1.696, 3.139, 10.419], [1.358, 8.158, 8.323], [6.522, 6.59, 1.191], [6.717, 4.834, 8.46], [3.836, 6.841, 2.969], [1.483, 8.422, 1.205], [2.699, 0.753, 2.553], [9.951, 2.812, 7.656], [0.424, 7.29, 4.438], [4.009, 3.473, 7.438], [9.926, 5.625, 1.366], [3.794, 6.137, 9.912], [9.86, 10.382, 2.826], [9.267, 2.602, 1.028], [5.995, 8.32, 5.495], [2.066, 0.968, 8.168], [7.529, 8.284, 8.751], [4.592, 9.315, 8.058], [7.092, 1.47, 8.171], [7.424, 10.449, 0.133], [6.293, 4.92, 4.697]]}}, "run_times": ["r²SCAN response to a field in our DFT code, 4 runs (98 to 100 atoms): 24 to 29 s each on one H100."]}